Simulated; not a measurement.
{"formula": "NaMgInCl6", "space_group": "P-31c", "property": "Bader charges", "method": {"name": "r²SCAN+rVV10, with Bader's analysis of the density", "program": "our DFT code", "known_error": "In our tests on over 100 crystals, our DFT code's and VASP's mean charges of an element differed by 0.01 e in the median, and by about 0.3 e at most, in perchlorates, where our DFT code's match a calculation with all the electrons."}, "notes": ["A Bader charge is not an oxidation state: in a salt it's usually smaller, and in an alloy it also counts how the atoms share the space.", "Our own script averages the atoms' charges, and gives any maximum of the density on a bond between two like atoms of a non-metal or metalloid to those atoms.", "The remaining notes are on the crystal's structure and ground state.", "The gap of a halide in r²SCAN+rVV10 is typically 25 to 35% too narrow, by our tests."], "values": {"mean_charges_e": {"Na": 0.89, "Mg": 1.74, "In": 1.76, "Cl": -0.73}, "mean_basin_volumes_Å3": {"Na": 9.4, "Mg": 5.5, "In": 13.4, "Cl": 31.2}}, "structure": {"cell": {"a": 6.422, "c": 12.085}, "sites": [["Na", "2b", 0, 0, 0], ["Mg", "2c", "1/3", "2/3", 0.25], ["In", "2d", "2/3", "1/3", 0.25], ["Cl", "12i", 0.0032, 0.3585, 0.1322]], "relaxed_in": "r²SCAN+rVV10", "starting_structure": "a calculated one from the Alexandria database"}, "ground_state": {"method": "r²SCAN+rVV10", "program": "our DFT code", "energy_above_hull_meV_per_atom": 0, "magnetic_order": "none"}, "run_times": {"this_property": ["Our DFT code, r²SCAN+rVV10 single point with Bader charges (18 atoms, 108 k-points): 10 s on 16 vCPUs (Intel Xeon)."]}}